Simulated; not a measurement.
{"formula": "ZnMoO4", "space_group": "P-1", "property": "relaxed structure and ground state", "method": {"name": "PBE0", "program": "dft", "in_general": "The crystal is relaxed with density functional theory in a plane-wave PAW code, using PBE0, a hybrid functional with a quarter of exact exchange, with spin. DFT starts from a learned potential's guess (PET-MAD or PET-OMat) where that lies near the starting structure, and from the starting structure too where the guess goes far. A few collinear magnetic orders are tried wherever a moment survives, and the relaxation keeps the starting symmetry unless such an order lowers it. All this is at 0 K, for perfectly ordered crystals, without zero-point energy, spin–orbit coupling, a Hubbard U or long-range dispersion forces. Here r²SCAN relaxes each crystal first and searches its magnetic orders. PBE0 then relaxes it again on a coarser k-mesh, and its energy is corrected to the usual mesh by the change that r²SCAN shows between the two. In HSE06, where we tested it, that leaves an error of about 2 meV per atom in an insulator, and up to 20 in a metal. Where both functionals give a crystal no moments and a gap of over 0.15 eV, and r²SCAN shows that the coarser mesh displaces its structure, that is corrected in the same way."}, "structure": {"cell": {"a": 6.981, "b": 8.386, "c": 9.779, "alpha": 97.21, "beta": 106.67, "gamma": 101.93}, "sites": [["Zn", "2i", 0.0321, 0.116, 0.2869], ["Zn", "2i", 0.2518, 0.6934, 0.9101], ["Zn", "2i", 0.4665, 0.2999, 0.5152], ["Mo", "2i", 0.0206, 0.2917, 0.625], ["Mo", "2i", 0.3011, 0.3987, 0.1611], ["Mo", "2i", 0.4957, 0.0135, 0.2437], ["O", "2i", 0.0207, 0.1217, 0.7127], ["O", "2i", 0.0519, 0.2698, 0.1448], ["O", "2i", 0.1419, 0.2672, 0.4867], ["O", "2i", 0.1462, 0.4753, 0.751], ["O", "2i", 0.2337, 0.7081, 0.4603], ["O", "2i", 0.2562, 0.5574, 0.0708], ["O", "2i", 0.2663, 0.8678, 0.7658], ["O", "2i", 0.3414, 0.9031, 0.0746], ["O", "2i", 0.3544, 0.1399, 0.3181], ["O", "2i", 0.4436, 0.2919, 0.0821], ["O", "2i", 0.4427, 0.4834, 0.3474], ["O", "2i", 0.4485, 0.1268, 0.6461]], "relaxed_in": "PBE0", "starting_structure": "a measured one from the Crystallography Open Database", "before_relaxation": {"space_group": "P-1", "cell": {"a": 6.965, "b": 8.373, "c": 9.625, "alpha": 96.3, "beta": 106.72, "gamma": 103.28}, "sites": [["Zn", "2i", 0.0323, 0.113, 0.2862], ["Zn", "2i", 0.2508, 0.6946, 0.9094], ["Zn", "2i", 0.4647, 0.3057, 0.5114], ["Mo", "2i", 0.0208, 0.2957, 0.6251], ["Mo", "2i", 0.3001, 0.3964, 0.1591], ["Mo", "2i", 0.4952, 0.0115, 0.2441], ["O", "2i", 0.0212, 0.1272, 0.7172], ["O", "2i", 0.0493, 0.2668, 0.1416], ["O", "2i", 0.1441, 0.2685, 0.4857], ["O", "2i", 0.1484, 0.4838, 0.7513], ["O", "2i", 0.2336, 0.6991, 0.4607], ["O", "2i", 0.2532, 0.5624, 0.0738], ["O", "2i", 0.2637, 0.867, 0.7635], ["O", "2i", 0.3414, 0.906, 0.0712], ["O", "2i", 0.3506, 0.1395, 0.317], ["O", "2i", 0.4404, 0.29, 0.0732], ["O", "2i", 0.442, 0.479, 0.3491], ["O", "2i", 0.4504, 0.13, 0.6447]]}}, "values": {"volume_Å3_per_atom": 14.61, "density_g_per_cm3": 4.27, "formation_energy_eV_per_atom": -1.848, "band_gap_eV": 6.08, "least_direct_gap_eV": 6.13, "magnetic_order": "none"}, "measured": ["Measured at an unlisted temperature: a = 6.965 Å, b = 8.373 Å, c = 9.625 Å, α = 96.30°, β = 106.72° and γ = 103.28° (Abrahams, Journal of Chemical Physics 46, 2052, 1967; COD 1528282). The relaxed volume is 2.4% larger. In the measured cell, the relaxed fractional coordinates put every atom within 0.09 Å of its measured place."], "notes_on_the_results": {"notes": ["Relaxed ZnMoO₄: space group P-1, 36 atoms in the primitive cell, 14.61 Å³ per atom, 4.27 g/cm³", "Neighbours: Zn1 has 5 O at 1.95 to 2.14 Å. Zn2 and Zn3 have 6 O at 1.98 to 2.38 Å [ZnO₆ octahedron, uneven bonds, angles 77 to 104°]. Mo1, Mo2 and Mo3 have 4 O at 1.71 to 1.81 Å [MoO₄ tetrahedron, angles 107 to 113°]. O1, O4, O5, O6, O8, O10 and O12 have 1 Mo at 1.71 to 1.75 Å and 1 Zn at 1.95 to 2.09 Å (Mo–O–Zn 140 to 171°). O2, O3, O7 and O9 have 1 Mo at 1.79 to 1.81 Å and 2 Zn at 2.02 to 2.16 Å. O11 has 1 Mo at 1.78 Å and 2 Zn at 1.98 and 2.38 Å. The shortest Zn–Zn distance is 3.14 Å, Zn–Mo 3.30 Å and Mo–Mo 3.84 Å.", "Formation energy: −1.848 eV per atom, from hcp Zn (space group P6_3/mmc), bcc Mo (space group Im-3m) and O₂ molecules.", "Magnetism: no moments.", "r²SCAN had relaxed the crystal to 14.37 Å³ per atom.", "Band gap (PBE0): 6.08 eV, indirect, from a point near k = (−0.33, 0.47, 0.25) to the zone-boundary point k = (0, 0, 0.5). The least direct gap is 6.13 eV, at the zone-boundary point k = (0, 0.5, 0). On this structure r²SCAN's gap is 4.10 eV, and its least direct gap is 4.17 eV. Here k is in the reciprocal axes of the conventional cell."]}, "run_times": {"this_calculation": ["The learned potential PET-MAD, first guess at the structure, which DFT may not use (36 atoms): 12 s on 4 vCPUs (AMD EPYC).", "r²SCAN single point, 3 runs (36 atoms): from 21 s (90 k-points) to 59 s (24 k-points, spin-polarised) on 16 vCPUs, summing to 1.8 min.", "r²SCAN single point (36 atoms, 8 k-points): 9 s on 4 vCPUs (AMD EPYC).", "r²SCAN relaxation (36 atoms, 24 k-points, 5 steps): 11 s on 16 vCPUs (AMD EPYC).", "PBE0 relaxation (36 atoms, 8 k-points, 7 steps): 3.4 min on 16 vCPUs (Intel Xeon).", "r²SCAN single point with band energies, 2 runs (36 atoms, 24 k-points): 19 s (bands at 94 k-points) and 27 s (bands at 30 k-points) on 16 vCPUs (AMD EPYC).", "PBE0 single point with band energies (36 atoms, 12 k-points, bands at 3 k-points): 65 s on 16 vCPUs (AMD EPYC).", "Together these used 1.9 vCPU-hours."]}}